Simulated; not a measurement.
{"formula": "SrCuAgSi2", "space_group": "I-4m2", "property": "relaxed structure and formation energy", "method": {"name": "r²SCAN", "program": "dft", "known_error": "On alloys and other crystals with few anions or none in our tests, it missed measured formation enthalpies by 0.05 eV per atom and volumes by 1.5% on average. Its competing phases and elements may have used any of our builds. Put on one zero, their energies agreed within 0.13 meV per atom in nine of ten, but about one magnetic run in fifty ended in another state."}, "notes": ["A learned potential took the relaxation's first steps, and DFT finished it. No distortion of lower symmetry was looked for, except any that an order of spins or orbitals brings, so the crystal may be unstable against one.", "The hull is built from a list of measured and predicted phases of these elements, in the same method. Most of those were relaxed by a learned potential and then loosely by DFT, which in a few left the potential's cell as it was.", "In our tests the cohesive energies of 22 transition metals missed by 0.4 eV per atom on average, and a compound carries its elements' errors in proportion.", "The states at the Fermi level are averaged over about 0.1 eV.", "The formation energy is relative to fcc Sr (ferromagnetic in r²SCAN, unlike the real metal; the moments lower that metal by about 8 meV per Sr atom), fcc Cu, fcc Ag and diamond Si.", "Our list of phases has no other structure of this formula, so none was compared."], "values": {"formation_energy_eV_per_atom": -0.31, "energy_above_hull_meV_per_atom": 49, "cohesive_energy_eV_per_atom": 3.89, "band_gap_eV": 0.0, "states_at_fermi_level_per_eV_per_atom": 0.31, "unenhanced_sommerfeld_coefficient_mJ_per_K2_per_mol_of_atoms": 0.72, "density_g_per_cm3": 5.58, "volume_Å3_per_atom": 18.77, "magnetic_order": "none", "dimensions_of_bonding": 3, "is_polar": false, "nearest_neighbours_Å": {"Si–Si": 2.38, "Ag–Si": 2.54, "Cu–Si": 2.54, "Sr–Si": 3.26}, "neighbours": {"Sr": "8 Si at 3.26 Å, 4 Cu at 3.33 Å and 4 Ag at 3.33 Å [2 more Si at 3.91 Å]", "Cu": "4 Si at 2.54 Å, 4 Ag at 3.03 Å and 4 Sr at 3.33 Å", "Ag": "4 Si at 2.54 Å, 4 Cu at 3.03 Å and 4 Sr at 3.33 Å", "Si": "1 Si at 2.38 Å, 2 Cu at 2.54 Å, 2 Ag at 2.54 Å and 4 Sr at 3.26 Å [1 more Sr at 3.91 Å]"}, "lowest_mixture_of_other_formulas": [{"formula": "Sr2AgSi3", "space_group": "Fmmm", "share_of_atoms": 0.533, "formation_energy_eV_per_atom": -0.532, "structure_is_by_analogy": true}, {"formula": "SrCu9Si4", "space_group": "I4/mcm", "share_of_atoms": 0.311, "formation_energy_eV_per_atom": -0.243, "structure_is_from": "the Materials Project"}, {"formula": "Ag", "share_of_atoms": 0.111}, {"formula": "Si", "share_of_atoms": 0.044}], "energy_above_that_mixture_meV_per_atom": 49}, "structure": {"cell": {"a": 4.291, "c": 10.191}, "sites": [["Sr", "2a", 0, 0, 0], ["Cu", "2c", 0, 0.5, 0.25], ["Ag", "2d", 0, 0.5, 0.75], ["Si", "4e", 0, 0, 0.3833]], "relaxed_in": "r²SCAN", "before_relaxation": {"source": "a calculated one from the Open Quantum Materials Database", "space_group": "I-4m2", "cell": {"a": 4.318, "c": 10.186}, "sites": [["Sr", "2a", 0, 0, 0], ["Cu", "2c", 0, 0.5, 0.25], ["Ag", "2d", 0, 0.5, 0.75], ["Si", "4e", 0, 0, 0.383]]}}, "notes_on_the_results": {"notes": ["No lower state came from starting with parallel spins."]}, "run_times": {"relaxation_and_ground_state": ["The learned potential PET-MAD, first guess at the structure, which DFT may not use (5 atoms): 15 s on 4 vCPUs (AMD EPYC).", "r²SCAN single point, 5 runs (5 atoms): from 8 s (400 k-points, light settings) to 13 s (972 k-points) on 4 vCPUs (AMD EPYC), summing to 53 s.", "r²SCAN relaxation, 2 runs (5 atoms): 15 s (400 k-points, 6 steps) and 20 s (972 k-points, 4 steps) on 4 vCPUs (AMD EPYC).", "r²SCAN single point with band energies (5 atoms, 512 k-points, bands at 199 k-points): 22 s on 4 vCPUs (AMD EPYC).", "Together these used 8.3 vCPU-minutes."]}}